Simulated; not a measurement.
{"formula": "BaHf(PO4)2", "space_group": "P-3m1", "property": "Seebeck coefficient against doping and temperature", "of": {"carriers": "holes"}, "method": {"name": "Boltzmann equation at a constant relaxation time, on HSE06's bands with spin–orbit coupling, as our own script fitted them to its levels and r²SCAN's", "program": "The DFT code and BoltzTraP2 26.3.1", "known_error": "In our only tests with gaps over 1 eV in r²SCAN, on three oxides and TiCoSb, whose gaps reach 2.2 eV, it fell short of all 14 measured coefficients, typically by a third."}, "notes": ["BoltzTraP2 interpolated the bands from 69 k-points that symmetry leaves distinct, and misses further points near the edges by about 2 meV.", "Each mass is that of one parabolic band with as many holes and the same conductivity or Seebeck coefficient.", "The values without an axis are for grains of all orientations side by side.", "While one sign of carrier conducts, the coefficient depends on how the relaxation time changes with energy, and not on its length. The second set of values has scattering in proportion to the density of states, which in doped crystals missed measurements by more, nearly always falling short, and sometimes had the wrong sign.", "Doping only moves the Fermi level in the static crystal's bands, which is crude at 10²¹ per cm³. Phonon drag and polarons are left out, and whether the crystal can be so doped or so heated isn't calculated.", "The remaining notes are on the crystal's structure and ground state.", "The gap in r²SCAN is typically 20 to 30% too narrow, by our tests."], "caution": "Some of these results are doubtful; see the notes after them.", "values": {"net_doping_per_cm3": [1e+18, 1e+19, 1e+20, 1e+21], "seebeck_coefficient_microvolt_per_K": {"300 K": [805, 606, 408, 211], "600 K": [858, 659, 461, 262], "900 K": [889, 690, 492, 294]}, "seebeck_coefficient_with_scattering_by_density_of_states_microvolt_per_K": {"300 K": [761, 563, 368, 201], "600 K": [874, 676, 478, 285], "900 K": [901, 703, 505, 306]}, "seebeck_coefficient_by_axis_microvolt_per_K": {"a": {"300 K": [806, 607, 409, 213], "600 K": [870, 672, 473, 276], "900 K": [903, 705, 507, 309]}, "c": {"300 K": [804, 605, 407, 209], "600 K": [842, 644, 446, 245], "900 K": [868, 670, 471, 272]}}, "conductivity_over_relaxation_time_1e18_per_ohm_m_s": {"300 K": [0.0045, 0.045, 0.45, 4.2], "600 K": [0.0035, 0.035, 0.34, 3.3], "900 K": [0.0031, 0.031, 0.31, 3.1]}, "conductivity_over_relaxation_time_by_axis_1e18_per_ohm_m_s": {"a": {"300 K": [0.0035, 0.035, 0.35, 3.3], "600 K": [0.0028, 0.028, 0.28, 2.8], "900 K": [0.0027, 0.027, 0.27, 2.7]}, "c": {"300 K": [0.0065, 0.065, 0.64, 6.1], "600 K": [0.0047, 0.047, 0.47, 4.5], "900 K": [0.0039, 0.039, 0.39, 3.7]}}, "fermi_level_below_the_valence_band_top_eV": {"300 K": [-0.18, -0.12, -0.06, 0.01], "600 K": [-0.41, -0.29, -0.17, -0.05], "900 K": [-0.66, -0.48, -0.3, -0.11]}, "conductivity_mass_in_electron_masses": {"300 K": [6.3, 6.3, 6.3, 6.7], "600 K": [8.1, 8.1, 8.2, 8.4], "900 K": [9.0, 9.0, 9.1, 9.2]}, "seebeck_mass_in_electron_masses": {"300 K": [11, 11, 11, 11], "600 K": [8.4, 8.4, 8.4, 8.1], "900 K": [7.1, 7.1, 7.1, 7.0]}, "highest_power_factor_over_relaxation_time_1e10_W_per_m_K2_s": {"300 K": 19, "600 K": 23, "900 K": 26}, "doping_at_that_power_factor_per_cm3": {"300 K": 1e+21, "600 K": 1e+21, "900 K": 1e+21}, "seebeck_coefficient_at_that_power_factor_microvolt_per_K": {"300 K": 211, "600 K": 262, "900 K": 294}, "gap_of_these_bands_eV": 6.25}, "structure": {"cell": {"a": 5.263, "c": 7.517}, "sites": [["Ba", "1a", 0, 0, 0], ["Hf", "1b", 0, 0, 0.5], ["P", "2d", "1/3", "2/3", 0.256], ["O", "2d", "1/3", "2/3", 0.0559], ["O", "6i", 0.1752, 0.8248, 0.3292]], "relaxed_in": "r²SCAN", "starting_structure": "a calculated one from the Materials Cloud three-dimensional crystals database, as copied in the data set Massive Atomic Diversity"}, "ground_state": {"method": "r²SCAN", "program": "dft", "energy_above_hull_meV_per_atom": 8, "magnetic_order": "none"}, "notes_on_the_results": {"notes": ["The holes are so heavy that they may hop rather than move in bands, which the calculation assumes.", "The bands are r²SCAN's, corrected by a fit to HSE06's own levels at 37 k-points. Near the edges the fit misses a point that is left out of it by about 1 meV, on average.", "The bands have a gap of 6.25 eV, against a gap of 5.09 eV in r²SCAN with spin–orbit coupling.", "Within 0.3 eV of their top, the valence bands have maxima at A (one valley), at K (2 valleys, 0.01 eV lower), at A (one valley, 0.03 eV lower), at A (one valley, 0.15 eV lower) and further off at other points. Valleys with a barrier of under 15 meV between them count as one.", "The highest power factor is sought among the dopings of 10¹⁷ to 10²¹ per cm³ that give the coefficient the carriers' own sign, and leave the Fermi level within 0.5 eV of the gap. At 300, 600 and 900 K it is still rising at one of those limits.", "The remaining notes are on the crystal's structure and ground state.", "The crystal lies 8 meV per atom above another structure of this formula, one from the Materials Project in space group C2/m."]}, "run_times": {"this_property": ["r²SCAN+SOC single point with band energies, 4 runs (12 atoms, 75 k-points): from 7 s (bands at 7 k-points) to 15 s (bands at 74 k-points) on 16 vCPUs (AMD EPYC), summing to 44 s.", "Gaussian-process model of a hybrid's correction to the bands, 3 runs: 1 s each on 4 vCPUs (AMD EPYC), summing to 3 s.", "HSE06+SOC single point with band energies, 2 runs (12 atoms, 36 k-points, light settings): 98 s (bands at 12 k-points) and 2.1 min (bands at 18 k-points) on 16 vCPUs (AMD EPYC).", "BoltzTraP2, band interpolation and Boltzmann transport (12 atoms, 9 bands, 69 irreducible k-points): 5 s on 4 vCPUs (AMD EPYC).", "BoltzTraP2, band interpolation and search for valleys (12 atoms, 9 bands, 69 irreducible k-points): 2 s on 4 vCPUs (AMD EPYC).", "Together these used 72 vCPU-minutes."]}}